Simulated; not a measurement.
{"formula": "MgSiP0.5As1.5", "space_group": "I-42d", "property": "random alloy", "of": {"alloy": "MgSi(P1-xAsx)2", "x": 0.75}, "method": {"name": "r²SCAN on a special quasirandom cell of 120 atoms, at 0 K and without the entropy of mixing; the gap is HSE06's without spin–orbit coupling, self-consistent on one k-point, plus what a dense mesh adds in the end members, and with degenerate band edges averaged", "program": "The DFT code, and icet 4.0 for the arrangement", "known_error": "In our tests on 14 alloys of tetrahedral semiconductors, the gap (with spin–orbit coupling, where that was calculated) was on average 0.2 eV narrower than the measured one (mostly at low temperature); outside the nitrides the bowing was on average 0.1 eV off, and usually too small; and six alloys' interaction parameters lay on average 0.03 eV from those fitted to phase diagrams, usually above."}, "notes": ["A point with no name holds a band edge of an end member, and in the alloy may lie on a valley's slope.", "The distances are means over each shared site's 4 nearest atoms.", "Coordinates of k are in the reciprocal axes of the conventional cell."], "structure": {"cell": {"a": 5.867, "c": 10.559}, "sites": [["Mg", "4a", 0, 0, 0], ["Si", "4b", 0, 0, 0.5], [{"P": 0.25, "As": 0.75}, "8d", 0.2881, 0.25, 0.125]], "relaxed_in": "r²SCAN", "starting_structure": "one between the relaxed MgSiP2 and MgSiAs2, both begun in the structure of MgSiP2, which is a calculated one from the Open Quantum Materials Database"}, "values": {"band_gap_eV": 1.82, "band_gap_with_spin_orbit_eV": 1.79, "gap_type": "direct", "valence_top_at": "Γ", "conduction_bottom_at": "Γ", "gaps_to_the_conduction_edge_at_other_points_eV": {"near k = (0.1, 0, 1)": 2.19}, "bowing_at_this_x_eV": 0.19, "end_members_gaps_in_this_structure_eV": {"MgSiP2": 2.0, "MgSiAs2": 1.81}, "mixing_energy_meV_per_atom": 3.2, "interaction_parameter_eV_per_shared_site": 0.034, "formation_energy_eV_per_atom": -0.445, "density_g_per_cm3": 3.29, "volume_Å3_per_atom": 22.72, "volume_above_vegards_law_percent": -0.1, "mean_nearest_neighbour_distances_Å": {"Mg–P": 2.56, "Mg–As": 2.61, "Si–P": 2.27, "Si–As": 2.35}}, "ground_state": {"method": "r²SCAN", "program": "dft", "energy_above_hull_meV_per_atom": 3}, "notes_on_the_results": {"notes": ["The gap with spin–orbit coupling is HSE06's, less the 0.03 eV that the coupling takes from r²SCAN's gap in this cell.", "The structure is the supercell's average, in MgSiP2's symmetry, and the atoms lie up to 0.14 Å from its sites. A learned potential took the relaxation's first steps, and DFT finished it.", "The formation energy is relative to hcp Mg, diamond Si, black P (measured enthalpies usually start from red P or else from white P, which lies higher) and black As (not its usual form)."]}, "run_times": {"this_property": ["r²SCAN single point, 2 runs (8 atoms): 9 s (245 k-points) and 12 s (75 k-points, spin-polarised) on 4 vCPUs (Intel Xeon).", "r²SCAN relaxation (8 atoms, 75 k-points, 5 steps): 9 s on 4 vCPUs (Intel Xeon 6975P-C).", "r²SCAN single point with band energies, 2 runs (8 atoms, 75 k-points): 7 s (bands at 3 k-points) and 12 s (bands at 59 k-points) on 4 vCPUs (Intel Xeon).", "The learned potential PET-MAD, first guess at the structure, which DFT may not use (8 atoms): 15 s on 4 vCPUs (AMD EPYC).", "r²SCAN single point, 4 runs (8 atoms): from 11 s (75 k-points, spin-polarised) to 23 s (120 k-points) on 4 vCPUs (Intel Xeon), summing to 58 s.", "r²SCAN relaxation (8 atoms, 75 k-points, 5 steps): 10 s on 4 vCPUs (Intel Xeon).", "r²SCAN relaxation (120 atoms, 2×2×2 k-mesh, 4 steps): 3.5 min on 16 vCPUs (Intel Xeon).", "r²SCAN single point with band energies, 4 runs (8 atoms): from 7 s (75 k-points, bands at 11 k-points) to 10 s (75 k-points, bands at 38 k-points) on 4 vCPUs (Intel Xeon), summing to 31 s.", "r²SCAN single point with band energies (120 atoms, 1 k-point, bands at 9 k-points): 75 s on 16 vCPUs (AMD EPYC).", "The learned potential PET-MAD, relaxations of the shaken end members, with the choice of their supercell (120 atoms): 49 s on 4 vCPUs (Intel Xeon).", "HSE06 single point with band energies, 4 runs (8 atoms, bands at 6 k-points): from 11 s (75 k-points) to 34 s (15 k-points) on 16 vCPUs, summing to 83 s.", "icet and the learned potential PET-MAD, search for a special quasirandom structure, and its relaxation to start DFT from (120 atoms): 33 s on 4 vCPUs (Intel Xeon).", "r²SCAN+SOC single point with band energies, 2 runs (8 atoms, 15 k-points, bands at 6 k-points): 11 to 17 s each on 4 vCPUs (Intel Xeon).", "r²SCAN+SOC single point with band energies (120 atoms, 1 k-point, bands at 1 k-point): 68 s on 16 vCPUs (AMD EPYC).", "HSE06 single point with unfolded bands (120 atoms, 1 k-point, bands at 3 k-points): 25 min on 32 vCPUs (Intel Xeon).", "Together these used 16 vCPU-hours.", "Its runs, timed or not, include those on its pure end members."]}}